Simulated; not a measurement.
{"series": "Core levels after adsorption of SiCl4 on monoclinic HfO₂(001)", "what_changes": "how the surface is ended", "about": "These values are gathered from the members' own records, and the series may have further members that aren't given here. A pair of members is compared in the methods that have both. The methods disagree on it if two put it in opposite orders, each by more than any stated margin, and it's otherwise too close to tell if one is within that margin. Signs are counted likewise. A percentage is null where the mean size is within the margin. Agreement between methods doesn't show that they're right.", "quantities": [{"quantity": "Si 2p3/2 binding energy from the clean face's vacuum level, in eV", "methods_and_checks": ["Plane-wave PAW DFT in VASP 6.6.1, as the difference of total energies with and without a core hole, corrected on a surface for the hole's periodic images. Each functional takes the same structure, which r²SCAN+rVV10 in our DFT code relaxed, mostly from a learned potential's proposal. Each element's binding energies are tied to one measured line, so the functionals' agreement on their size shows little, and it's their changes between members that test them. The runs have a frozen core, and on our test molecules r²SCAN's 2p shifts of Al, Si, P and S were on average 6 to 7% larger than all-electron PySCF's, by up to 0.6 eV, and some metals' were off by as large a share or more. A small shift whose initial- and final-state parts nearly cancel can be off by a larger one. A member with unlike atoms of an element gives the sort that its note names. Unless the quantity names an element, that atom can be of another element from one member to the next, as the one that binds comes first. Outside metals each face has its own zero, its vacuum level, so a change of binding energy between faces includes that of their potentials, and spectra wouldn't show it as it stands. Members can differ in their site and coverage, and their own records have the known errors."], "members": [{"member": "bare monoclinic HfO₂(001)", "note": "2p3/2 of Si in SiCl4, bonded to 4 Cl, and to 2 O of the surface; its sort is unchecked against measurements", "r²SCAN": 108.01, "HSE06": 108.12, "PBEsol": 107.8}, {"member": "hydroxylated monoclinic HfO₂(001), with 7.6 bridging OH per nm²", "note": "2p3/2 of Si in SiCl4, bonded to 4 Cl, and to O of the surface; its sort is unchecked against measurements", "r²SCAN": 108.61, "HSE06": 108.75, "PBEsol": 108.35}], "agreement": {"margin": 0.1, "all methods": {"on_each_member's_sign": {"agree": 2, "disagree": 0}, "on_each_pair's_order": {"agree": 1, "disagree": 0}}, "HSE06 against r²SCAN": {"on_each_member's_sign": {"agree": 2, "disagree": 0}, "on_each_pair's_order": {"agree": 1, "disagree": 0}, "mean_difference": 0.125, "mean_absolute_difference_as_percent_of_the_mean_size": 0.1, "mean_absolute_difference_in_changes_between_members_as_percent_of_their_mean_size": 5.0}, "PBEsol against r²SCAN": {"on_each_member's_sign": {"agree": 2, "disagree": 0}, "on_each_pair's_order": {"agree": 1, "disagree": 0}, "mean_difference": -0.235, "mean_absolute_difference_as_percent_of_the_mean_size": 0.2, "mean_absolute_difference_in_changes_between_members_as_percent_of_their_mean_size": 8.3}}}, {"quantity": "shift from free SiCl4's Si bonded to 4 Cl, in eV", "methods_and_checks": ["Plane-wave PAW DFT in VASP 6.6.1, as the difference of total energies with and without a core hole, corrected on a surface for the hole's periodic images. Each functional takes the same structure, which r²SCAN+rVV10 in our DFT code relaxed, mostly from a learned potential's proposal. Each element's binding energies are tied to one measured line, so the functionals' agreement on their size shows little, and it's their changes between members that test them. The runs have a frozen core, and on our test molecules r²SCAN's 2p shifts of Al, Si, P and S were on average 6 to 7% larger than all-electron PySCF's, by up to 0.6 eV, and some metals' were off by as large a share or more. A small shift whose initial- and final-state parts nearly cancel can be off by a larger one. A member with unlike atoms of an element gives the sort that its note names. Unless the quantity names an element, that atom can be of another element from one member to the next, as the one that binds comes first. Outside metals each face has its own zero, its vacuum level, so a change of binding energy between faces includes that of their potentials, and spectra wouldn't show it as it stands. Members can differ in their site and coverage, and their own records have the known errors."], "members": [{"member": "bare monoclinic HfO₂(001)", "note": "2p3/2 of Si in SiCl4, bonded to 4 Cl, and to 2 O of the surface; counted from free SiCl4's Si bonded to 4 Cl; its sort is unchecked against measurements", "r²SCAN": -2.19, "HSE06": -2.16, "PBEsol": -2.19}, {"member": "hydroxylated monoclinic HfO₂(001), with 7.6 bridging OH per nm²", "note": "2p3/2 of Si in SiCl4, bonded to 4 Cl, and to O of the surface; counted from free SiCl4's Si bonded to 4 Cl; its sort is unchecked against measurements", "r²SCAN": -1.59, "HSE06": -1.53, "PBEsol": -1.63}], "agreement": {"margin": 0.1, "all methods": {"on_each_member's_sign": {"agree": 2, "disagree": 0}, "on_each_pair's_order": {"agree": 1, "disagree": 0}}, "HSE06 against r²SCAN": {"on_each_member's_sign": {"agree": 2, "disagree": 0}, "on_each_pair's_order": {"agree": 1, "disagree": 0}, "mean_difference": 0.045, "mean_absolute_difference_as_percent_of_the_mean_size": 2.4, "mean_absolute_difference_in_changes_between_members_as_percent_of_their_mean_size": 5.0}, "PBEsol against r²SCAN": {"on_each_member's_sign": {"agree": 2, "disagree": 0}, "on_each_pair's_order": {"agree": 1, "disagree": 0}, "mean_difference": -0.02, "mean_absolute_difference_as_percent_of_the_mean_size": 1.1, "mean_absolute_difference_in_changes_between_members_as_percent_of_their_mean_size": 6.7}}}, {"quantity": "Cl 2p3/2 binding energy from the clean face's vacuum level, in eV", "methods_and_checks": ["Plane-wave PAW DFT in VASP 6.6.1, as the difference of total energies with and without a core hole, corrected on a surface for the hole's periodic images. Each functional takes the same structure, which r²SCAN+rVV10 in our DFT code relaxed, mostly from a learned potential's proposal. Each element's binding energies are tied to one measured line, so the functionals' agreement on their size shows little, and it's their changes between members that test them. The runs have a frozen core, and on our test molecules r²SCAN's 2p shifts of Al, Si, P and S were on average 6 to 7% larger than all-electron PySCF's, by up to 0.6 eV, and some metals' were off by as large a share or more. A small shift whose initial- and final-state parts nearly cancel can be off by a larger one. A member with unlike atoms of an element gives the sort that its note names. Unless the quantity names an element, that atom can be of another element from one member to the next, as the one that binds comes first. Outside metals each face has its own zero, its vacuum level, so a change of binding energy between faces includes that of their potentials, and spectra wouldn't show it as it stands. Members can differ in their site and coverage, and their own records have the known errors."], "members": [{"member": "bare monoclinic HfO₂(001)", "note": "2p3/2 of Cl in SiCl4, bonded to Si, and to 2 Hf of the surface; its sort is unchecked against measurements", "r²SCAN": 204.66, "HSE06": 204.67, "PBEsol": 204.68}, {"member": "hydroxylated monoclinic HfO₂(001), with 7.6 bridging OH per nm²", "note": "2p3/2 of Cl in SiCl4, bonded to Si, and to Hf of the surface; its sort is unchecked against measurements", "r²SCAN": 203.93, "HSE06": 203.94, "PBEsol": 203.96}], "agreement": {"margin": 0.1, "all methods": {"on_each_member's_sign": {"agree": 2, "disagree": 0}, "on_each_pair's_order": {"agree": 1, "disagree": 0}}, "HSE06 against r²SCAN": {"on_each_member's_sign": {"agree": 2, "disagree": 0}, "on_each_pair's_order": {"agree": 1, "disagree": 0}, "mean_difference": 0.01, "mean_absolute_difference_as_percent_of_the_mean_size": 0.0, "mean_absolute_difference_in_changes_between_members_as_percent_of_their_mean_size": 0.0}, "PBEsol against r²SCAN": {"on_each_member's_sign": {"agree": 2, "disagree": 0}, "on_each_pair's_order": {"agree": 1, "disagree": 0}, "mean_difference": 0.025, "mean_absolute_difference_as_percent_of_the_mean_size": 0.0, "mean_absolute_difference_in_changes_between_members_as_percent_of_their_mean_size": 1.4}}}, {"quantity": "shift from free SiCl4's Cl bonded to Si, in eV", "methods_and_checks": ["Plane-wave PAW DFT in VASP 6.6.1, as the difference of total energies with and without a core hole, corrected on a surface for the hole's periodic images. Each functional takes the same structure, which r²SCAN+rVV10 in our DFT code relaxed, mostly from a learned potential's proposal. Each element's binding energies are tied to one measured line, so the functionals' agreement on their size shows little, and it's their changes between members that test them. The runs have a frozen core, and on our test molecules r²SCAN's 2p shifts of Al, Si, P and S were on average 6 to 7% larger than all-electron PySCF's, by up to 0.6 eV, and some metals' were off by as large a share or more. A small shift whose initial- and final-state parts nearly cancel can be off by a larger one. A member with unlike atoms of an element gives the sort that its note names. Unless the quantity names an element, that atom can be of another element from one member to the next, as the one that binds comes first. Outside metals each face has its own zero, its vacuum level, so a change of binding energy between faces includes that of their potentials, and spectra wouldn't show it as it stands. Members can differ in their site and coverage, and their own records have the known errors."], "members": [{"member": "bare monoclinic HfO₂(001)", "note": "2p3/2 of Cl in SiCl4, bonded to Si, and to 2 Hf of the surface; counted from free SiCl4's Cl bonded to Si; its sort is unchecked against measurements", "r²SCAN": -2.06, "HSE06": -2.05, "PBEsol": -2.01}, {"member": "hydroxylated monoclinic HfO₂(001), with 7.6 bridging OH per nm²", "note": "2p3/2 of Cl in SiCl4, bonded to Si, and to Hf of the surface; counted from free SiCl4's Cl bonded to Si; its sort is unchecked against measurements", "r²SCAN": -2.78, "HSE06": -2.78, "PBEsol": -2.74}], "agreement": {"margin": 0.1, "all methods": {"on_each_member's_sign": {"agree": 2, "disagree": 0}, "on_each_pair's_order": {"agree": 1, "disagree": 0}}, "HSE06 against r²SCAN": {"on_each_member's_sign": {"agree": 2, "disagree": 0}, "on_each_pair's_order": {"agree": 1, "disagree": 0}, "mean_difference": 0.005, "mean_absolute_difference_as_percent_of_the_mean_size": 0.2, "mean_absolute_difference_in_changes_between_members_as_percent_of_their_mean_size": 1.4}, "PBEsol against r²SCAN": {"on_each_member's_sign": {"agree": 2, "disagree": 0}, "on_each_pair's_order": {"agree": 1, "disagree": 0}, "mean_difference": 0.045, "mean_absolute_difference_as_percent_of_the_mean_size": 1.9, "mean_absolute_difference_in_changes_between_members_as_percent_of_their_mean_size": 1.4}}}, {"quantity": "shift from the substrate's own line, of a surface atom that the species has changed, in eV", "methods_and_checks": ["Plane-wave PAW DFT in VASP 6.6.1, as the difference of total energies with and without a core hole, corrected on a surface for the hole's periodic images. Each functional takes the same structure, which r²SCAN+rVV10 in our DFT code relaxed, mostly from a learned potential's proposal. Each element's binding energies are tied to one measured line, so the functionals' agreement on their size shows little, and it's their changes between members that test them. The runs have a frozen core, and on our test molecules r²SCAN's 2p shifts of Al, Si, P and S were on average 6 to 7% larger than all-electron PySCF's, by up to 0.6 eV, and some metals' were off by as large a share or more. A small shift whose initial- and final-state parts nearly cancel can be off by a larger one. A member with unlike atoms of an element gives the sort that its note names. Unless the quantity names an element, that atom can be of another element from one member to the next, as the one that binds comes first. Outside metals each face has its own zero, its vacuum level, so a change of binding energy between faces includes that of their potentials, and spectra wouldn't show it as it stands. Members can differ in their site and coverage, and their own records have the known errors."], "members": [{"member": "bare monoclinic HfO₂(001)", "note": "4f7/2 of surface Hf bonded to 5 O, and to Cl of the species; its sort is unchecked against measurements", "r²SCAN": 0.13, "HSE06": 0.16, "PBEsol": 0.12}, {"member": "hydroxylated monoclinic HfO₂(001), with 7.6 bridging OH per nm²", "note": "4f7/2 of surface Hf bonded to 6 O, and to Cl of the species; the mean of 1 at 0.01 and 1 at 0.49 in r²SCAN; its sort is unchecked against measurements", "r²SCAN": 0.25, "HSE06": 0.27, "PBEsol": 0.23}], "agreement": {"margin": 0.1, "all methods": {"on_each_member's_sign": {"agree": 2, "disagree": 0}, "on_each_pair's_order": {"agree": 1, "disagree": 0}}, "HSE06 against r²SCAN": {"on_each_member's_sign": {"agree": 2, "disagree": 0}, "on_each_pair's_order": {"agree": 1, "disagree": 0}, "mean_difference": 0.025, "mean_absolute_difference_as_percent_of_the_mean_size": 13.2, "mean_absolute_difference_in_changes_between_members_as_percent_of_their_mean_size": 8.3}, "PBEsol against r²SCAN": {"on_each_member's_sign": {"agree": 2, "disagree": 0}, "on_each_pair's_order": {"agree": 1, "disagree": 0}, "mean_difference": -0.015, "mean_absolute_difference_as_percent_of_the_mean_size": 7.9, "mean_absolute_difference_in_changes_between_members_as_percent_of_their_mean_size": 8.3}}}]}